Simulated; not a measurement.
{"formula": "Mg3In2", "space_group": "R-3m", "property": "relaxed structure and formation energy", "method": {"name": "r²SCAN", "program": "dft", "known_error": "On alloys and other crystals with few anions or none in our tests, it missed measured formation enthalpies by 0.05 eV per atom and volumes by 1.5% on average. Its competing phases and elements may have used any of our builds. Put on one zero, their energies agreed within 0.13 meV per atom in nine of ten, but about one magnetic run in fifty ended in another state."}, "notes": ["A learned potential took the relaxation's first steps, and DFT finished it. No distortion of lower symmetry was looked for, except any that an order of spins or orbitals brings, so the crystal may be unstable against one.", "The hull is built from a list of measured and predicted phases of these elements, in the same method. Most of those were relaxed by a learned potential and then loosely by DFT, which in a few left the potential's cell as it was.", "The states at the Fermi level are averaged over about 0.1 eV.", "A label such as Mg1 counts that element's sites, in the structure's order.", "The formation energy is relative to hcp Mg and tetragonal In.", "Our list of phases has no other structure of this formula, so none was compared."], "values": {"formation_energy_eV_per_atom": -0.08, "energy_above_hull_meV_per_atom": 53, "cohesive_energy_eV_per_atom": 2.07, "band_gap_eV": 0.0, "states_at_fermi_level_per_eV_per_atom": 0.37, "unenhanced_sommerfeld_coefficient_mJ_per_K2_per_mol_of_atoms": 0.88, "density_g_per_cm3": 4.32, "volume_Å3_per_atom": 23.26, "magnetic_order": "none", "dimensions_of_bonding": 3, "is_polar": false, "nearest_neighbours_Å": {"Mg–In": 3.08}, "neighbours": {"Mg1": "6 In at 3.08 Å and 6 Mg at 3.31 Å [cuboctahedron]", "Mg2": "3 In at 3.10 Å and 9 Mg (3 at 3.16 and 6 at 3.31 Å) [cuboctahedron]", "In": "6 Mg (3 at 3.08 and 3 at 3.10 Å) and 6 In at 3.31 Å [cuboctahedron]"}, "lowest_mixture_of_other_formulas": [{"formula": "Mg2In", "space_group": "P-62m", "share_of_atoms": 0.6, "formation_energy_eV_per_atom": -0.13, "structure_is_from": "the Materials Project"}, {"formula": "MgIn", "space_group": "P4/mmm", "share_of_atoms": 0.4, "formation_energy_eV_per_atom": -0.136, "structure_is_from": "the Materials Project"}], "energy_above_that_mixture_meV_per_atom": 53}, "structure": {"cell": {"a": 3.314, "c": 36.687}, "sites": [["Mg", "3a", 0, 0, 0], ["Mg", "6c", 0, 0, 0.2009], ["In", "6c", 0, 0, 0.3992]], "relaxed_in": "r²SCAN", "before_relaxation": {"source": "a calculated one from the Alexandria database", "space_group": "R-3m", "cell": {"a": 3.335, "c": 36.943}, "sites": [["Mg", "3a", 0, 0, 0], ["Mg", "6c", 0, 0, 0.2013], ["In", "6c", 0, 0, 0.3992]]}}, "notes_on_the_results": {"notes": ["The relaxed crystal is itself among the listed phases, one from Alexandria.", "No moments survive from a start with parallel spins."]}, "run_times": {"relaxation_and_ground_state": ["The learned potential PET-MAD, first guess at the structure, which DFT may not use (5 atoms): 13 s on 4 vCPUs (Intel Xeon).", "r²SCAN single point, 4 runs (5 atoms): from 6 s (289 k-points, light settings) to 11 s (1,024 k-points) on 4 vCPUs (AMD EPYC), summing to 32 s.", "r²SCAN relaxation (5 atoms, 361 k-points, 4 steps): 11 s on 4 vCPUs (AMD EPYC).", "r²SCAN relaxation (5 atoms, 1,024 k-points, 6 steps): 7 s on 16 vCPUs (AMD EPYC).", "r²SCAN single point with band energies (5 atoms, 432 k-points, bands at 208 k-points): 13 s on 4 vCPUs (AMD EPYC).", "Together these used 6.5 vCPU-minutes."]}}